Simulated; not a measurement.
{"formula": "BaSnO3", "space_group": "R-3m", "property": "spin–orbit splittings at the band edges", "method": {"name": "r²SCAN with spin–orbit coupling", "program": "dft", "known_error": "In our tests on 11 semiconductors with no atom heavier than tellurium, r²SCAN's split-off energies were typically 5% under the measured ones (in Carrier and Wei, arXiv:cond-mat/0403409), while its gaps are usually too narrow, and its spin splittings have had only one test against measurement (Sakano et al., arXiv:1205.3005)."}, "notes": ["The bands, and so the gap, were made self-consistent with spin–orbit coupling, with no atom moved.", "The crystal has an inversion, which with time reversal keeps every level twofold, so no band's spins are split.", "Coordinates of k are in the reciprocal axes of the conventional cell.", "The remaining notes are on the crystal's structure and ground state.", "The gap in r²SCAN is typically 20 to 30% too narrow, by our tests."], "structure": {"cell": {"a": 5.927, "c": 22.816}, "sites": [["Ba", "3a", 0, 0, 0], ["Ba", "6c", 0, 0, 0.2131], ["Sn", "3b", 0, 0, 0.5], ["Sn", "6c", 0, 0, 0.3797], ["O", "9e", 0.5, 0, 0], ["O", "18h", 0.1545, 0.8455, 0.5584]], "relaxed_in": "r²SCAN", "starting_structure": "a calculated one from the Open Quantum Materials Database"}, "values": {"r²SCAN_gap_without_the_coupling_eV": 3.06, "r²SCAN_gap_with_the_coupling_eV": 3.06, "valence_top_at": "zone-boundary point k = (0, 0, 1.5)", "conduction_bottom_at": "Γ", "valence_spin_splitting_meV": 0, "valence_spin_splitting_coefficient_α_eV_Å": 0, "conduction_spin_splitting_meV": 0, "conduction_spin_splitting_coefficient_α_eV_Å": 0}, "measured": ["Measured on BaSnO3 (perovskite, Pm-3m): band gap 3.1 eV.", "Measured on BaSnO3 (cubic perovskite, Pm-3m): band gap 2.99 eV (single crystal, 297 K, indirect, optical transmission).", "Measured on BaSnO3 (cubic perovskite, Pm-3m): band gap 3.17 eV (single crystal, 5 K, optical absorption)."], "ground_state": {"method": "r²SCAN", "program": "dft", "energy_above_hull_meV_per_atom": 114, "magnetic_order": "none"}, "notes_on_the_results": {"notes": ["Without the coupling, neither edge is a threefold level that lies clear of the other bands, so no split-off energy is given.", "The remaining notes are on the crystal's structure and ground state.", "The crystal lies 114 meV per atom above another structure of this formula, a measured one (COD 1538370) in space group Pm-3m."]}, "run_times": {"this_property": ["r²SCAN+SOC single point with band energies (15 atoms, 49 k-points, with a search for the band edges over many further k-points): 12 s on 16 vCPUs (AMD EPYC)."]}}